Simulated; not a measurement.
{"formula": "VPd5Au6", "space_group": "Cmmm", "property": "altermagnetism and spin splitting", "method": {"name": "r²SCAN", "program": "dft", "known_error": "Its classing of a given order agreed with a second analysis for all 137 antiferromagnets in our tests, so it is as sure as the calculated order and structure."}, "notes": ["The values leave out spin–orbit coupling.", "The remaining notes are on the crystal's structure and ground state.", "r²SCAN can give a metal moments that are too large, or that the real one lacks, and can choose the wrong order."], "caution": "The crystal's structure or ground state is in some doubt; see the notes after the results.", "values": {"is_altermagnet": false, "largest_spin_moment_within_a_sphere_μB": 2.19}, "structure": {"cell": {"a": 4.003, "b": 12.094, "c": 8.001}, "sites": [["V", "2a", 0, 0, 0], ["Pd", "2d", 0, 0, 0.5], ["Pd", "4i", 0, 0.3396, 0], ["Pd", "4j", 0, 0.3339, 0.5], ["Au", "4l", 0, 0.5, 0.2496], ["Au", "8n", 0, 0.1669, 0.249]], "relaxed_in": "r²SCAN", "starting_structure": "a calculated one from the Alexandria database"}, "ground_state": {"method": "r²SCAN", "program": "dft", "energy_above_hull_meV_per_atom": 20, "magnetic_order": "antiferromagnetic"}, "notes_on_the_results": {"notes": ["In the calculated order, spins are opposed in all of the V–V pairs at 4.00 Å. The real crystal's pattern can be another.", "It isn't an altermagnet, since a translation takes one spin's atoms to the other's, which makes the two spins' bands the same at every k-point. None of the orders that were searched is one.", "The remaining notes are on the crystal's structure and ground state.", "In its magnetic order, a distortion strains the crystal by up to 0.3% and shifts atoms by up to 0.02 Å, which is averaged out in the structure that is given."]}}